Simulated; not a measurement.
{"formula": "Ho2BiO2", "space_group": "I4/mmm", "property": "relaxed structure and formation energy", "method": {"name": "r²SCAN", "program": "our DFT code", "known_error": "On compounds of trivalent lanthanides with 4f in the core in our tests, it missed measured volumes by 1.5% and five formation enthalpies by 0.1 eV per atom on average. Its competing phases and elements may have used one too. Put on one zero, their energies agreed within 0.13 meV per atom in nine of ten, but about one magnetic run in fifty ended in another state."}, "notes": ["A learned potential took the relaxation's first steps, and DFT finished it. No distortion of lower symmetry was looked for, except any that an order of spins or orbitals brings, so the crystal may be unstable against one.", "The values with spin–orbit coupling rest on a further run, with no atom moved. All the others leave it out. In our tests on six compounds, our DFT code and VASP differed by 0.01 eV per atom on average in the coupling's effect on the formation energy. The coupling's change in the states at the Fermi level is from a coarse mesh of k-points, which in our tests left it up to 0.06 per eV per atom off.", "The hull is built from a list of measured and predicted phases of these elements, in the same method. Most of those were relaxed by a learned potential and then loosely by DFT, which in a few left the potential's cell as it was.", "The states at the Fermi level are averaged over about 0.1 eV.", "Our list of phases has no other structure of this formula, so none was compared.", "Ho is calculated as trivalent, with its 4f electrons held in the core, so their moment and levels are left out. Its PAW file is pslibrary's, regenerated with an added f projector that was set by agreement with VASP.", "Its values with spin–orbit coupling are our DFT code's without it, plus the changes that VASP finds in r²SCAN, since our DFT code can't add it with our PAW files that hold 4f electrons in the core."], "values": {"formation_energy_eV_per_atom": -2.989, "energy_above_hull_meV_per_atom": 0, "band_gap_eV": 0.0, "states_at_fermi_level_per_eV_per_atom": 0.11, "unenhanced_sommerfeld_coefficient_mJ_per_K2_per_mol_of_atoms": 0.27, "density_g_per_cm3": 9.61, "volume_Å3_per_atom": 19.73, "magnetic_order_without_4f_moments": "none", "formation_energy_with_spin_orbit_eV_per_atom": -2.978, "band_gap_with_spin_orbit_eV": 0.0, "states_at_fermi_level_with_spin_orbit_per_eV_per_atom": 0.1, "dimensions_of_bonding": 3, "is_polar": false, "nearest_neighbours_Å": {"Ho–O": 2.21, "Ho–Bi": 3.53}, "neighbours": {"Ho": "4 O at 2.21 Å, 4 Ho at 3.48 Å and 4 Bi at 3.53 Å", "Bi": "8 Ho at 3.53 Å", "O": "4 Ho at 2.21 Å"}, "shortest_distances_of_other_pairs_Å": {"Bi–Bi": 3.84}, "lowest_mixture_of_other_formulas": [{"formula": "Ho2O3", "space_group": "Ia-3", "share_of_atoms": 0.667, "formation_energy_eV_per_atom": -3.938, "structure_is_from": "the Materials Project"}, {"formula": "HoBi", "space_group": "Fm-3m", "share_of_atoms": 0.267, "formation_energy_eV_per_atom": -1.075, "structure_is_from": "the Materials Project"}, {"formula": "Bi", "share_of_atoms": 0.067}], "energy_above_that_mixture_meV_per_atom": -77}, "structure": {"cell": {"a": 3.838, "c": 13.393}, "sites": [["Ho", "4e", 0, 0, 0.3315], ["Bi", "2a", 0, 0, 0], ["O", "4d", 0, 0.5, 0.25]], "relaxed_in": "r²SCAN", "before_relaxation": {"source": "a calculated one from the Materials Project", "space_group": "I4/mmm", "cell": {"a": 3.84, "c": 13.395}, "sites": [["Ho", "4e", 0, 0, 0.3313], ["Bi", "2a", 0, 0, 0], ["O", "4d", 0, 0.5, 0.25]]}}, "notes_on_the_results": {"notes": ["The formation energy is relative to hcp Ho (with weak ferromagnetic 5d moments in r²SCAN; another order or stacking of that metal may lie slightly lower), rhombohedral Bi and O₂ molecules.", "The relaxed crystal is itself among the listed phases, one from the Materials Project, and the Materials Project or the COD lists a sample in its space group.", "Formation energies here have false steps from one lanthanide to the next. In our tests against measurement, and relative to La₂O₃, the sesquioxides in plain r²SCAN are bound too weakly by 0.4 eV for each Pr, 0.25 for Nd and 0.1 for Sm, and too strongly for Tb to Tm. The steps are smaller in alloys. The energy above the hull mostly cancels these steps. These calculations overstate the lanthanides' contraction. In our r²SCAN tests against measured cells, insulators' volumes were typically 2% too large with Pr or Nd and 1 to 2% too small with Dy to Tm, against 0.5% too large with Y, La or Lu.", "No lower state came from starting with parallel spins.", "In r²SCAN the crystal came out without moments, but a metal with much Ho can have a lower state with weak 5d moments, as the element has. Its formation energy, and any height above the hull, would then be slightly too high."]}, "run_times": {"relaxation_and_ground_state": ["Our DFT code, r²SCAN single point, 5 runs (5 atoms): from 6 s (400 k-points, spin-polarised, light settings) to 10 s (972 k-points) on 4 vCPUs (AMD EPYC), summing to 36 s.", "Our DFT code, r²SCAN relaxation (5 atoms, 400 k-points, 5 steps): 8 s on 4 vCPUs (AMD EPYC).", "Our DFT code, r²SCAN single point with band energies (5 atoms, 400 k-points, bands at 210 k-points): 9 s on 4 vCPUs (AMD EPYC)."]}}